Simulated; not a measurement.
{"formula": "RbCuAuCl6", "space_group": "P1", "property": "Bader charges", "method": {"name": "r²SCAN+U+rVV10 (U = 3 eV on Cu), with Bader's analysis of the density", "program": "our DFT code", "known_error": "In our tests on over 100 crystals, our DFT code's and VASP's mean charges of an element differed by 0.01 e in the median, and by about 0.3 e at most, in perchlorates, where our DFT code's match a calculation with all the electrons."}, "notes": ["Sites are numbered by element in the order of the structure's list, and are given only where an element's atoms differ by 0.05 e or more.", "A Bader charge is not an oxidation state: in a salt it's usually smaller, and in an alloy it also counts how the atoms share the space.", "Our own script averages the atoms' charges, and gives any maximum of the density on a bond between two like atoms of a non-metal or metalloid to those atoms.", "The values leave out spin–orbit coupling.", "The remaining notes are on the crystal's structure and ground state.", "In our tests on five chlorides and bromides, the gap in r²SCAN with a U was up to 1.5 eV too narrow.", "r²SCAN+U+rVV10 can choose the wrong magnetic order, or give one to a crystal that really has none.", "Where Cu is beyond divalent, the gap and the moments can be false: r²SCAN with a U gave both to LaCuO₃, whose films are paramagnetic metals (Wang et al., arXiv:2504.07369, 2025)."], "caution": "The crystal's structure or ground state is in some doubt; see the notes after the results.", "structure": {"cell": {"a": 5.553, "b": 5.894, "c": 8.025, "alpha": 92.14, "beta": 93.05, "gamma": 110.3}, "sites": [["Rb", "1a", 0, 0, 0], ["Cu", "1a", 0.763, 0.4618, 0.2684], ["Au", "1a", 0.4201, 0.5333, 0.5839], ["Cl", "1a", 0.0285, 0.3169, 0.6725], ["Cl", "1a", 0.1702, 0.6107, 0.2113], ["Cl", "1a", 0.4215, 0.2108, 0.405], ["Cl", "1a", 0.4451, 0.8526, 0.762], ["Cl", "1a", 0.6113, 0.3291, 0.0107], ["Cl", "1a", 0.8115, 0.7519, 0.4808]], "relaxed_in": "r²SCAN+U+rVV10 (U = 3 eV on Cu)", "starting_structure": "a calculated one from the Alexandria database"}, "values": {"mean_charges_e": {"Rb": 0.88, "Cu": 0.96, "Au": 0.85, "Cl": -0.45}, "charges_of_unlike_sites_e": {"Cl1": -0.38, "Cl2": -0.59, "Cl3": -0.38, "Cl4": -0.38, "Cl5": -0.6, "Cl6": -0.37}, "mean_basin_volumes_Å3": {"Rb": 28.6, "Cu": 13.8, "Au": 20.7, "Cl": 29.9}}, "ground_state": {"method": "r²SCAN+U+rVV10", "program": "our DFT code", "energy_above_hull_meV_per_atom": 84, "magnetic_order": "ferromagnetic", "kind_of_order_is_decided_in_this_method": false}, "notes_on_the_results": {"notes": ["The remaining notes are on the crystal's structure and ground state.", "The crystal's relaxation moved far from the starting structure.", "The magnetic order is undecided, since the lowest states are too close to rank with confidence."]}, "run_times": {"this_property": ["Our DFT code, r²SCAN+U+rVV10 single point with Bader charges (9 atoms, 168 k-points, spin-polarised): 1.7 min on 16 vCPUs (Intel Xeon)."]}}